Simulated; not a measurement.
{"material": "amorphous AlLaO₃ on GaN", "family": "amorphous insulators on GaN and silicon carbide", "design": {"channel": "GaN", "host": "Al", "guest": "La", "share": 0.5, "nitrogen": 0}, "what": "one periodic stack of amorphous AlLaO₃ and GaN(0001), with two interfaces", "formula": "Al22Ga120La22H18N120O75", "method": "Quenched from the melt with the learned potential PET-MAD, and partly relaxed in r²SCAN with the channel's inner planes held. The barriers use this stack's line-up, HSE06 edges for the channel, and dielectric-dependent PBE0 edges for the vibrating glass. The channel is two mirrored halves, whose backs are capped with hydrogen and face each other across a gap.", "check_against_measurements": {"summary": "Barriers for holes were compared with 18 photoemission values from three groups, mostly of simple oxides on GaN. A change of insulator within one group's values was 0.63 eV off, against 1.03 eV for predicting no change, but among the metal oxides alone it was hardly better than predicting no change. Barriers for electrons failed the same check (1.6 eV off, no better than no change), and oxynitrides, the interface's own dipole and the other properties are unchecked.", "properties": {"barrier for holes": {"bar": "missed, with an error in a change of 0.63 eV, where 0.5 was allowed and predicting no change gives 1.03", "least_change_taken_as_resolved": "0.65 eV"}}, "failed": {"barrier for electrons": "an error in a change of 1.63 eV, against a bar of 0.50 and 1.60 for predicting no change"}}, "known_limit": "Against 12 measured cases on GaN and SiC, ten of this method's conduction edges were within about 0.8 eV, as often high as low. MgO's was about 3 eV too low, and that of an oxide of Al and Ti 1.5 eV too high. So a change in the barrier for electrons between insulators was no better than predicting none.", "caveats": ["By our own rule, a cell is partly crystallised if its cations' strongest Bragg peak is over half a perfect crystal's. Glassy ones have 0.15 to 0.4 of it, and some lie between.", "The hybrid's gaps of these glasses can miss those of real films by about 2 eV either way. Silica's is 9.9 eV against a measured 8.9 (Afanas'ev and Stesmans, 2000), and MgO's barriers on GaN are 2.3 eV for holes and 0.1 for electrons, against a measured 1.2 and 2.8 (Supardan and colleagues, 2019)."], "against_photoemission": "This very pair wasn't compared. In the check's Al₂O₃ on GaN, the insulator's conduction edge over the channel's valence edge is 0.13 eV above the median of 3 series of measurements (whose values span 0.8 eV), and the barrier for holes is within 0.1 eV of the median of 2 series of measurements (whose values span 0.8 eV). In the check's Al₀.₆₄Ti₀.₃₆O₁.₆₈ on GaN, the insulator's conduction edge over the channel's valence edge is 1.55 eV above one group's measured value, and the barrier for holes is 0.66 eV above one group's measured value. In the check's La₂O₃ on GaN, the barrier for holes is 0.97 eV below one group's measured value. This design may miss by another amount.", "quench_ps": 13.8, "partly_crystallised": false, "strongest_bragg_peak_of_the_cations": 0.243, "barriers_ev": {"electrons": 1.711, "holes": 1.278}, "r2scan_gap_at_one_k_point_ev": 2.239, "largest_force_left_ev_angstrom": 0.566, "structure_from_learned_potential": {"lattice_angstrom": [[9.567, 5.524, 0.0], [-9.567, 5.524, 0.0], [0.0, 0.0, 46.587]], "sites_fractional": [["Ga", 0.9976, 0.4958, 0.5992], ["Ga", 0.1658, 0.8323, 0.6022], ["Ga", 0.0041, 0.998, 0.5987], ["Ga", 0.1654, 0.332, 0.6059], ["Ga", 0.3302, 0.6638, 0.6036], ["Ga", 0.3327, 0.1658, 0.6034], ["Ga", 0.5007, 0.5033, 0.6009], ["Ga", 0.6677, 0.832, 0.6019], ["Ga", 0.4996, 0.9989, 0.5995], ["Ga", 0.6622, 0.3295, 0.6016], ["Ga", 0.831, 0.6696, 0.6042], ["Ga", 0.8341, 0.167, 0.6029], ["N", 0.1667, 0.6662, 0.588], ["N", 0.3308, 0.9996, 0.5882], ["N", 0.1702, 0.17, 0.5889], ["N", 0.3295, 0.4983, 0.5894], ["N", 0.4992, 0.8292, 0.5893], ["N", 0.4974, 0.3329, 0.5887], ["N", 0.668, 0.6685, 0.5877], ["N", 0.8328, 0.999, 0.5883], ["N", 0.6691, 0.167, 0.5879], ["N", 0.8289, 0.4998, 0.5894], ["N", 0.9986, 0.8274, 0.5878], ["N", 0.001, 0.3295, 0.5885], ["Ga", 0.1675, 0.6673, 0.5464], ["Ga", 0.3322, 0.0001, 0.5464], ["Ga", 0.1683, 0.1686, 0.5468], ["Ga", 0.3318, 0.4994, 0.5472], ["Ga", 0.4997, 0.8318, 0.5467], ["Ga", 0.4993, 0.3329, 0.5466], ["Ga", 0.6675, 0.6672, 0.5462], ["Ga", 0.8327, 1.0, 0.5464], ["Ga", 0.668, 0.1673, 0.5462], ["Ga", 0.8323, 0.5005, 0.5468], ["Ga", 0.9995, 0.8314, 0.5462], ["Ga", 0.0007, 0.332, 0.5467], ["N", 0.0, 0.5, 0.5328], ["N", 0.1667, 0.8333, 0.5328], ["N", 0.0, 0.0, 0.5328], ["N", 0.1667, 0.3333, 0.5328], ["N", 0.3333, 0.6667, 0.5328], ["N", 0.3333, 0.1667, 0.5328], ["N", 0.5, 0.5, 0.5328], ["N", 0.6667, 0.8333, 0.5328], ["N", 0.5, 0.0, 0.5328], ["N", 0.6667, 0.3333, 0.5328], ["N", 0.8333, 0.6667, 0.5328], ["N", 0.8333, 0.1667, 0.5328], ["Ga", 0.0, 0.5, 0.4908], ["Ga", 0.1667, 0.8333, 0.4908], ["Ga", 0.0, 0.0, 0.4908], ["Ga", 0.1667, 0.3333, 0.4908], ["Ga", 0.3333, 0.6667, 0.4908], ["Ga", 0.3333, 0.1667, 0.4908], ["Ga", 0.5, 0.5, 0.4908], ["Ga", 0.6667, 0.8333, 0.4908], ["Ga", 0.5, 0.0, 0.4908], ["Ga", 0.6667, 0.3333, 0.4908], ["Ga", 0.8333, 0.6667, 0.4908], ["Ga", 0.8333, 0.1667, 0.4908], ["N", 0.1667, 0.6667, 0.477], ["N", 0.3333, 1.0, 0.477], ["N", 0.1667, 0.1667, 0.477], ["N", 0.3333, 0.5, 0.477], ["N", 0.5, 0.8333, 0.477], ["N", 0.5, 0.3333, 0.477], ["N", 0.6667, 0.6667, 0.477], ["N", 0.8333, 1.0, 0.477], ["N", 0.6667, 0.1667, 0.477], ["N", 0.8333, 0.5, 0.477], ["N", 0.0, 0.8333, 0.477], ["N", 1.0, 0.3333, 0.477], ["Ga", 0.1667, 0.6667, 0.435], ["Ga", 0.3333, 1.0, 0.435], ["Ga", 0.1667, 0.1667, 0.435], ["Ga", 0.3333, 0.5, 0.435], ["Ga", 0.5, 0.8333, 0.435], ["Ga", 0.5, 0.3333, 0.435], ["Ga", 0.6667, 0.6667, 0.435], ["Ga", 0.8333, 1.0, 0.435], ["Ga", 0.6667, 0.1667, 0.435], ["Ga", 0.8333, 0.5, 0.435], ["Ga", 0.0, 0.8333, 0.435], ["Ga", 1.0, 0.3333, 0.435], ["N", 0.0, 0.5, 0.4213], ["N", 0.1667, 0.8333, 0.4213], ["N", 0.0, 0.0, 0.4213], ["N", 0.1667, 0.3333, 0.4213], ["N", 0.3333, 0.6667, 0.4213], ["N", 0.3333, 0.1667, 0.4213], ["N", 0.5, 0.5, 0.4213], ["N", 0.6667, 0.8333, 0.4213], ["N", 0.5, 0.0, 0.4213], ["N", 0.6667, 0.3333, 0.4213], ["N", 0.8333, 0.6667, 0.4213], ["N", 0.8333, 0.1667, 0.4213], ["Ga", 0.0, 0.5, 0.3793], ["Ga", 0.1667, 0.8333, 0.3793], ["Ga", 0.0, 0.0, 0.3793], ["Ga", 0.1667, 0.3333, 0.3793], ["Ga", 0.3333, 0.6667, 0.3793], ["Ga", 0.3333, 0.1667, 0.3793], ["Ga", 0.5, 0.5, 0.3793], ["Ga", 0.6667, 0.8333, 0.3793], ["Ga", 0.5, 0.0, 0.3793], ["Ga", 0.6667, 0.3333, 0.3793], ["Ga", 0.8333, 0.6667, 0.3793], ["Ga", 0.8333, 0.1667, 0.3793], ["N", 0.1667, 0.6667, 0.3655], ["N", 0.3333, 1.0, 0.3655], ["N", 0.1667, 0.1667, 0.3655], ["N", 0.3333, 0.5, 0.3655], ["N", 0.5, 0.8333, 0.3655], ["N", 0.5, 0.3333, 0.3655], ["N", 0.6667, 0.6667, 0.3655], ["N", 0.8333, 1.0, 0.3655], ["N", 0.6667, 0.1667, 0.3655], ["N", 0.8333, 0.5, 0.3655], ["N", 0.0, 0.8333, 0.3655], ["N", 1.0, 0.3333, 0.3655], ["H", 0.3333, 1.0, 0.3436], ["H", 0.1667, 0.1667, 0.3436], ["H", 0.3333, 0.5, 0.3436], ["H", 0.5, 0.8333, 0.3436], ["H", 0.6667, 0.6667, 0.3436], ["H", 0.6667, 0.1667, 0.3436], ["H", 0.8333, 0.5, 0.3436], ["H", 0.0, 0.8333, 0.3436], ["H", 1.0, 0.3333, 0.3436], ["Ga", 0.9999, 0.5018, 0.0006], ["Ga", 0.1739, 0.8342, 0.998], ["Ga", 0.9979, 0.0027, 0.9985], ["Ga", 0.1637, 0.3333, 0.9993], ["Ga", 0.3335, 0.6642, 0.0013], ["Ga", 0.3342, 0.1684, 0.9998], ["Ga", 0.5042, 0.5008, 0.9983], ["Ga", 0.6717, 0.8327, 0.0055], ["Ga", 0.5004, 0.003, 0.0067], ["Ga", 0.6654, 0.33, 0.9988], ["Ga", 0.836, 0.6656, 0.0], ["Ga", 0.8304, 0.1653, 0.9998], ["N", 0.168, 0.6667, 0.0136], ["N", 0.3297, 0.0011, 0.0148], ["N", 0.1653, 0.1678, 0.0127], ["N", 0.3348, 0.497, 0.0125], ["N", 0.5003, 0.8298, 0.0158], ["N", 0.5015, 0.3353, 0.0132], ["N", 0.6687, 0.6631, 0.0146], ["N", 0.8354, 0.0033, 0.0147], ["N", 0.6708, 0.1704, 0.0154], ["N", 0.8326, 0.4987, 0.0134], ["N", 0.004, 0.8354, 0.0118], ["N", 0.9989, 0.3336, 0.0136], ["Ga", 0.1667, 0.6671, 0.0557], ["Ga", 0.331, 1.0, 0.0564], ["Ga", 0.1665, 0.1668, 0.0551], ["Ga", 0.3339, 0.4991, 0.0553], ["Ga", 0.4995, 0.832, 0.0572], ["Ga", 0.5005, 0.3337, 0.0552], ["Ga", 0.6666, 0.6645, 0.0564], ["Ga", 0.835, 0.0019, 0.0564], ["Ga", 0.669, 0.1689, 0.0567], ["Ga", 0.8329, 0.4995, 0.0555], ["Ga", 0.0009, 0.834, 0.0547], ["Ga", 0.0001, 0.3334, 0.0556], ["N", 0.0, 0.5, 0.0695], ["N", 0.1667, 0.8333, 0.0695], ["N", 0.0, 0.0, 0.0695], ["N", 0.1667, 0.3333, 0.0695], ["N", 0.3333, 0.6667, 0.0695], ["N", 0.3333, 0.1667, 0.0695], ["N", 0.5, 0.5, 0.0695], ["N", 0.6667, 0.8333, 0.0695], ["N", 0.5, 0.0, 0.0695], ["N", 0.6667, 0.3333, 0.0695], ["N", 0.8333, 0.6667, 0.0695], ["N", 0.8333, 0.1667, 0.0695], ["Ga", 0.0, 0.5, 0.1115], ["Ga", 0.1667, 0.8333, 0.1115], ["Ga", 0.0, 0.0, 0.1115], ["Ga", 0.1667, 0.3333, 0.1115], ["Ga", 0.3333, 0.6667, 0.1115], ["Ga", 0.3333, 0.1667, 0.1115], ["Ga", 0.5, 0.5, 0.1115], ["Ga", 0.6667, 0.8333, 0.1115], ["Ga", 0.5, 0.0, 0.1115], ["Ga", 0.6667, 0.3333, 0.1115], ["Ga", 0.8333, 0.6667, 0.1115], ["Ga", 0.8333, 0.1667, 0.1115], ["N", 0.1667, 0.6667, 0.1252], ["N", 0.3333, 1.0, 0.1252], ["N", 0.1667, 0.1667, 0.1252], ["N", 0.3333, 0.5, 0.1252], ["N", 0.5, 0.8333, 0.1252], ["N", 0.5, 0.3333, 0.1252], ["N", 0.6667, 0.6667, 0.1252], ["N", 0.8333, 1.0, 0.1252], ["N", 0.6667, 0.1667, 0.1252], ["N", 0.8333, 0.5, 0.1252], ["N", 0.0, 0.8333, 0.1252], ["N", 1.0, 0.3333, 0.1252], ["Ga", 0.1667, 0.6667, 0.1672], ["Ga", 0.3333, 1.0, 0.1672], ["Ga", 0.1667, 0.1667, 0.1672], ["Ga", 0.3333, 0.5, 0.1672], ["Ga", 0.5, 0.8333, 0.1672], ["Ga", 0.5, 0.3333, 0.1672], ["Ga", 0.6667, 0.6667, 0.1672], ["Ga", 0.8333, 1.0, 0.1672], ["Ga", 0.6667, 0.1667, 0.1672], ["Ga", 0.8333, 0.5, 0.1672], ["Ga", 0.0, 0.8333, 0.1672], ["Ga", 1.0, 0.3333, 0.1672], ["N", 0.0, 0.5, 0.181], ["N", 0.1667, 0.8333, 0.181], ["N", 0.0, 0.0, 0.181], ["N", 0.1667, 0.3333, 0.181], ["N", 0.3333, 0.6667, 0.181], ["N", 0.3333, 0.1667, 0.181], ["N", 0.5, 0.5, 0.181], ["N", 0.6667, 0.8333, 0.181], ["N", 0.5, 0.0, 0.181], ["N", 0.6667, 0.3333, 0.181], ["N", 0.8333, 0.6667, 0.181], ["N", 0.8333, 0.1667, 0.181], ["Ga", 0.0, 0.5, 0.223], ["Ga", 0.1667, 0.8333, 0.223], ["Ga", 0.0, 0.0, 0.223], ["Ga", 0.1667, 0.3333, 0.223], ["Ga", 0.3333, 0.6667, 0.223], ["Ga", 0.3333, 0.1667, 0.223], ["Ga", 0.5, 0.5, 0.223], ["Ga", 0.6667, 0.8333, 0.223], ["Ga", 0.5, 0.0, 0.223], ["Ga", 0.6667, 0.3333, 0.223], ["Ga", 0.8333, 0.6667, 0.223], ["Ga", 0.8333, 0.1667, 0.223], ["N", 0.1667, 0.6667, 0.2367], ["N", 0.3333, 1.0, 0.2367], ["N", 0.1667, 0.1667, 0.2367], ["N", 0.3333, 0.5, 0.2367], ["N", 0.5, 0.8333, 0.2367], ["N", 0.5, 0.3333, 0.2367], ["N", 0.6667, 0.6667, 0.2367], ["N", 0.8333, 1.0, 0.2367], ["N", 0.6667, 0.1667, 0.2367], ["N", 0.8333, 0.5, 0.2367], ["N", 0.0, 0.8333, 0.2367], ["N", 1.0, 0.3333, 0.2367], ["H", 0.3333, 1.0, 0.2586], ["H", 0.1667, 0.1667, 0.2586], ["H", 0.3333, 0.5, 0.2586], ["H", 0.5, 0.8333, 0.2586], ["H", 0.6667, 0.6667, 0.2586], ["H", 0.6667, 0.1667, 0.2586], ["H", 0.8333, 0.5, 0.2586], ["H", 0.0, 0.8333, 0.2586], ["H", 1.0, 0.3333, 0.2586], ["O", 0.0711, 0.5666, 0.8618], ["Al", 0.1444, 0.6538, 0.6524], ["O", 0.4904, 0.0985, 0.6908], ["Al", 0.444, 0.8199, 0.7994], ["O", 0.8148, 0.2851, 0.7647], ["O", 0.6514, 0.5321, 0.6895], ["O", 0.4553, 0.056, 0.8436], ["O", 0.6421, 0.442, 0.8047], ["O", 0.08, 0.8366, 0.7211], ["O", 0.8383, 0.6263, 0.8555], ["O", 0.8205, 0.0399, 0.7733], ["O", 0.5253, 0.5612, 0.8401], ["O", 0.0643, 0.6133, 0.6861], ["O", 0.998, 0.4933, 0.9603], ["Al", 0.4067, 0.5158, 0.8116], ["O", 0.3403, 0.1788, 0.9606], ["O", 0.8732, 0.0213, 0.8306], ["La", 0.0166, 0.2992, 0.6854], ["O", 0.9989, 0.9842, 0.6375], ["Al", 0.9276, 0.2189, 0.7648], ["O", 0.7424, 0.346, 0.844], ["O", 0.7228, 0.4609, 0.7458], ["O", 0.1262, 0.0275, 0.7802], ["O", 0.6578, 0.3118, 0.9598], ["O", 0.2649, 0.467, 0.8368], ["La", 0.8106, 0.9433, 0.726], ["Al", 0.3191, 0.8873, 0.8542], ["O", 0.9945, 0.1978, 0.7324], ["O", 0.1437, 0.8581, 0.8602], ["La", 0.41, 0.6463, 0.7331], ["O", 0.6091, 0.9384, 0.7199], ["O", 0.0758, 0.322, 0.7858], ["Al", 0.538, 0.3899, 0.7741], ["La", 0.4829, 0.8619, 0.6751], ["O", 0.5697, 0.9185, 0.9235], ["O", 0.6087, 0.886, 0.8146], ["La", 0.1183, 0.5386, 0.8105], ["O", 0.2591, 0.0724, 0.9058], ["O", 0.5944, 0.2892, 0.9008], ["Al", 0.6597, 0.5564, 0.7267], ["O", 0.6931, 0.8419, 0.6439], ["O", 0.8411, 0.3463, 0.7074], ["O", 0.4945, 0.6941, 0.8811], ["O", 0.3735, 0.3611, 0.7939], ["La", 0.9465, 0.7572, 0.7701], ["O", 0.5001, 0.0099, 0.6384], ["La", 0.1976, 0.6531, 0.9254], ["Al", 0.8632, 0.4282, 0.7415], ["Al", 0.1594, 0.0213, 0.8742], ["O", 0.347, 0.1612, 0.644], ["O", 0.0033, 0.4973, 0.6385], ["Al", 0.6494, 0.662, 0.6613], ["O", 0.1475, 0.3482, 0.9587], ["O", 0.4965, 0.4762, 0.7449], ["O", 0.9482, 0.595, 0.8051], ["O", 0.3618, 0.6888, 0.9613], ["O", 0.5253, 0.5246, 0.9572], ["O", 0.9815, 0.2873, 0.852], ["Al", 0.8592, 0.9993, 0.6504], ["O", 0.8029, 0.6654, 0.6439], ["La", 0.8178, 0.4808, 0.6694], ["O", 0.8475, 0.1782, 0.9598], ["La", 0.0385, 0.877, 0.9322], ["La", 0.7289, 0.7701, 0.8576], ["O", 0.506, 0.9889, 0.9685], ["La", 0.1, 0.1979, 0.8247], ["La", 0.3255, 0.0459, 0.7976], ["O", 0.2488, 0.1337, 0.8454], ["O", 0.5451, 0.6881, 0.6898], ["O", 0.1751, 0.3317, 0.6458], ["O", 0.7984, 0.7801, 0.802], ["O", 0.0269, 0.5842, 0.7465], ["La", 0.3681, 0.3824, 0.6744], ["Al", 0.057, 0.4138, 0.8784], ["O", 0.6608, 0.822, 0.9649], ["La", 0.5782, 0.1181, 0.7365], ["Al", 0.988, 0.3365, 0.9481], ["Al", 0.0073, 0.6806, 0.869], ["O", 0.2457, 0.1782, 0.7025], ["O", 0.1567, 0.8139, 0.6421], ["Al", 0.7936, 0.5035, 0.8252], ["O", 0.3084, 0.6733, 0.6435], ["O", 0.4553, 0.2102, 0.7635], ["Al", 0.5214, 0.8557, 0.8892], ["O", 0.8482, 0.1487, 0.6423], ["O", 0.926, 0.0352, 0.6852], ["La", 0.5082, 0.3059, 0.8559], ["O", 0.1856, 0.8238, 0.9581], ["O", 0.2258, 0.4796, 0.8945], ["O", 0.7505, 0.7675, 0.9145], ["O", 0.3056, 0.7604, 0.7143], ["La", 0.3224, 0.335, 0.93], ["O", 0.3582, 0.8468, 0.8878], ["O", 0.4408, 0.938, 0.7743], ["La", 0.2286, 0.2473, 0.7467], ["Al", 0.6786, 0.6849, 0.9474], ["La", 0.7335, 0.1351, 0.8401], ["Al", 0.3775, 0.5234, 0.8693], ["La", 0.4644, 0.1026, 0.9307], ["O", 0.6413, 0.3048, 0.6416], ["Al", 0.7742, 0.9222, 0.8014], ["O", 0.5132, 0.5358, 0.6395], ["O", 0.819, 0.6631, 0.96], ["O", 0.2494, 0.4364, 0.7115], ["La", 0.7856, 0.4566, 0.9252], ["La", 0.8243, 0.0124, 0.921], ["O", 0.6881, 0.9744, 0.8756], ["Al", 0.1262, 0.7055, 0.7183], ["O", 0.9936, 0.9817, 0.8873], ["O", 0.7655, 0.7265, 0.7388], ["O", 0.9743, 0.0032, 0.9592], ["O", 0.9576, 0.3589, 0.9114], ["Al", 0.4971, 0.1503, 0.6552], ["O", 0.3878, 0.6401, 0.7889], ["O", 0.3019, 0.7887, 0.8228], ["Al", 0.5175, 0.8469, 0.9571], ["O", 0.4112, 0.3988, 0.8861], ["O", 0.0023, 0.6713, 0.907], ["La", 0.1346, 0.9762, 0.6769]]}, "structure_after_r2scan": {"lattice_angstrom": [[9.567, 5.524, 0.0], [-9.567, 5.524, 0.0], [0.0, 0.0, 46.587]], "sites_fractional": [["Ga", 0.9977, 0.4973, 0.601], ["Ga", 0.1656, 0.8341, 0.601], ["Ga", 0.0025, 0.9977, 0.5995], ["Ga", 0.1672, 0.3311, 0.6061], ["Ga", 0.3269, 0.6637, 0.6044], ["Ga", 0.3337, 0.1648, 0.6022], ["Ga", 0.4982, 0.5025, 0.6021], ["Ga", 0.6633, 0.8277, 0.6012], ["Ga", 0.4996, 0.9982, 0.601], ["Ga", 0.6642, 0.3309, 0.6012], ["Ga", 0.8304, 0.6681, 0.6053], ["Ga", 0.8331, 0.1638, 0.6037], ["N", 0.165, 0.6656, 0.588], ["N", 0.3332, 0.9993, 0.5877], ["N", 0.1689, 0.1679, 0.5888], ["N", 0.3288, 0.4992, 0.5896], ["N", 0.4965, 0.8284, 0.5894], ["N", 0.4985, 0.3347, 0.5885], ["N", 0.6667, 0.6652, 0.5882], ["N", 0.8305, 0.9966, 0.5883], ["N", 0.6688, 0.1655, 0.5883], ["N", 0.8305, 0.5009, 0.5894], ["N", 0.9962, 0.8274, 0.5879], ["N", 0.0003, 0.3298, 0.5898], ["Ga", 0.1671, 0.6667, 0.5466], ["Ga", 0.3331, 0.0002, 0.5463], ["Ga", 0.1678, 0.1682, 0.5469], ["Ga", 0.3319, 0.4998, 0.5475], ["Ga", 0.499, 0.8319, 0.5469], ["Ga", 0.4996, 0.3338, 0.5467], ["Ga", 0.6674, 0.6663, 0.5466], ["Ga", 0.8326, 0.9999, 0.5465], ["Ga", 0.6678, 0.1667, 0.5466], ["Ga", 0.8329, 0.5011, 0.5471], ["Ga", 0.9988, 0.8314, 0.5464], ["Ga", 0.0006, 0.3323, 0.5474], ["N", 0.0, 0.5, 0.5328], ["N", 0.1667, 0.8333, 0.5328], ["N", 0.0, 0.0, 0.5328], ["N", 0.1667, 0.3333, 0.5328], ["N", 0.3333, 0.6667, 0.5328], ["N", 0.3333, 0.1667, 0.5328], ["N", 0.5, 0.5, 0.5328], ["N", 0.6667, 0.8333, 0.5328], ["N", 0.5, 0.0, 0.5328], ["N", 0.6667, 0.3333, 0.5328], ["N", 0.8333, 0.6667, 0.5328], ["N", 0.8333, 0.1667, 0.5328], ["Ga", 0.0, 0.5, 0.4908], ["Ga", 0.1667, 0.8333, 0.4908], ["Ga", 0.0, 0.0, 0.4908], ["Ga", 0.1667, 0.3333, 0.4908], ["Ga", 0.3333, 0.6667, 0.4908], ["Ga", 0.3333, 0.1667, 0.4908], ["Ga", 0.5, 0.5, 0.4908], ["Ga", 0.6667, 0.8333, 0.4908], ["Ga", 0.5, 0.0, 0.4908], ["Ga", 0.6667, 0.3333, 0.4908], ["Ga", 0.8333, 0.6667, 0.4908], ["Ga", 0.8333, 0.1667, 0.4908], ["N", 0.1667, 0.6667, 0.477], ["N", 0.3333, 1.0, 0.477], ["N", 0.1667, 0.1667, 0.477], ["N", 0.3333, 0.5, 0.477], ["N", 0.5, 0.8333, 0.477], ["N", 0.5, 0.3333, 0.477], ["N", 0.6667, 0.6667, 0.477], ["N", 0.8333, 1.0, 0.477], ["N", 0.6667, 0.1667, 0.477], ["N", 0.8333, 0.5, 0.477], ["N", 0.0, 0.8333, 0.477], ["N", 1.0, 0.3333, 0.477], ["Ga", 0.1667, 0.6667, 0.435], ["Ga", 0.3333, 1.0, 0.435], ["Ga", 0.1667, 0.1667, 0.435], ["Ga", 0.3333, 0.5, 0.435], ["Ga", 0.5, 0.8333, 0.435], ["Ga", 0.5, 0.3333, 0.435], ["Ga", 0.6667, 0.6667, 0.435], ["Ga", 0.8333, 1.0, 0.435], ["Ga", 0.6667, 0.1667, 0.435], ["Ga", 0.8333, 0.5, 0.435], ["Ga", 0.0, 0.8333, 0.435], ["Ga", 1.0, 0.3333, 0.435], ["N", 0.0, 0.5, 0.4213], ["N", 0.1667, 0.8333, 0.4213], ["N", 0.0, 0.0, 0.4213], ["N", 0.1667, 0.3333, 0.4213], ["N", 0.3333, 0.6667, 0.4213], ["N", 0.3333, 0.1667, 0.4213], ["N", 0.5, 0.5, 0.4213], ["N", 0.6667, 0.8333, 0.4213], ["N", 0.5, 0.0, 0.4213], ["N", 0.6667, 0.3333, 0.4213], ["N", 0.8333, 0.6667, 0.4213], ["N", 0.8333, 0.1667, 0.4213], ["Ga", 0.0, 0.5, 0.3793], ["Ga", 0.1667, 0.8333, 0.3793], ["Ga", 0.0, 0.0, 0.3793], ["Ga", 0.1667, 0.3333, 0.3793], ["Ga", 0.3333, 0.6667, 0.3793], ["Ga", 0.3333, 0.1667, 0.3793], ["Ga", 0.5, 0.5, 0.3793], ["Ga", 0.6667, 0.8333, 0.3793], ["Ga", 0.5, 0.0, 0.3793], ["Ga", 0.6667, 0.3333, 0.3793], ["Ga", 0.8333, 0.6667, 0.3793], ["Ga", 0.8333, 0.1667, 0.3793], ["N", 0.1667, 0.6667, 0.3655], ["N", 0.3333, 1.0, 0.3655], ["N", 0.1667, 0.1667, 0.3655], ["N", 0.3333, 0.5, 0.3655], ["N", 0.5, 0.8333, 0.3655], ["N", 0.5, 0.3333, 0.3655], ["N", 0.6667, 0.6667, 0.3655], ["N", 0.8333, 1.0, 0.3655], ["N", 0.6667, 0.1667, 0.3655], ["N", 0.8333, 0.5, 0.3655], ["N", 0.0, 0.8333, 0.3655], ["N", 1.0, 0.3333, 0.3655], ["H", 0.3333, 1.0, 0.3436], ["H", 0.1667, 0.1667, 0.3436], ["H", 0.3333, 0.5, 0.3436], ["H", 0.5, 0.8333, 0.3436], ["H", 0.6667, 0.6667, 0.3436], ["H", 0.6667, 0.1667, 0.3436], ["H", 0.8333, 0.5, 0.3436], ["H", 0.0, 0.8333, 0.3436], ["H", 1.0, 0.3333, 0.3436], ["Ga", 0.9986, 0.502, 0.0006], ["Ga", 0.1727, 0.8342, 0.9978], ["Ga", 0.9965, 0.0028, 0.9977], ["Ga", 0.1621, 0.3336, 0.9992], ["Ga", 0.3327, 0.6648, 0.0008], ["Ga", 0.332, 0.1697, 0.999], ["Ga", 0.505, 0.5028, 0.9984], ["Ga", 0.6702, 0.8343, 0.0048], ["Ga", 0.4996, 0.0034, 0.0065], ["Ga", 0.6642, 0.3303, 0.9992], ["Ga", 0.8359, 0.6669, 0.9999], ["Ga", 0.8288, 0.1646, 0.9996], ["N", 0.1675, 0.6668, 0.0136], ["N", 0.3292, 0.0027, 0.0145], ["N", 0.1635, 0.168, 0.0126], ["N", 0.3344, 0.4978, 0.0124], ["N", 0.4991, 0.83, 0.0158], ["N", 0.5, 0.3358, 0.0132], ["N", 0.6688, 0.6655, 0.0144], ["N", 0.8346, 0.0032, 0.0146], ["N", 0.6701, 0.1706, 0.0155], ["N", 0.8316, 0.4997, 0.0135], ["N", 0.0035, 0.8364, 0.0119], ["N", 0.9975, 0.3336, 0.0137], ["Ga", 0.1666, 0.6671, 0.0556], ["Ga", 0.3307, 0.0003, 0.0561], ["Ga", 0.166, 0.1667, 0.0549], ["Ga", 0.3337, 0.4991, 0.0551], ["Ga", 0.4994, 0.832, 0.0571], ["Ga", 0.5, 0.3336, 0.0551], ["Ga", 0.6668, 0.6651, 0.0562], ["Ga", 0.835, 0.0018, 0.0561], ["Ga", 0.669, 0.1689, 0.0566], ["Ga", 0.8328, 0.4997, 0.0554], ["Ga", 0.0009, 0.8343, 0.0545], ["Ga", 0.9998, 0.3333, 0.0555], ["N", 0.0, 0.5, 0.0695], ["N", 0.1667, 0.8333, 0.0695], ["N", 0.0, 0.0, 0.0695], ["N", 0.1667, 0.3333, 0.0695], ["N", 0.3333, 0.6667, 0.0695], ["N", 0.3333, 0.1667, 0.0695], ["N", 0.5, 0.5, 0.0695], ["N", 0.6667, 0.8333, 0.0695], ["N", 0.5, 0.0, 0.0695], ["N", 0.6667, 0.3333, 0.0695], ["N", 0.8333, 0.6667, 0.0695], ["N", 0.8333, 0.1667, 0.0695], ["Ga", 0.0, 0.5, 0.1115], ["Ga", 0.1667, 0.8333, 0.1115], ["Ga", 0.0, 0.0, 0.1115], ["Ga", 0.1667, 0.3333, 0.1115], ["Ga", 0.3333, 0.6667, 0.1115], ["Ga", 0.3333, 0.1667, 0.1115], ["Ga", 0.5, 0.5, 0.1115], ["Ga", 0.6667, 0.8333, 0.1115], ["Ga", 0.5, 0.0, 0.1115], ["Ga", 0.6667, 0.3333, 0.1115], ["Ga", 0.8333, 0.6667, 0.1115], ["Ga", 0.8333, 0.1667, 0.1115], ["N", 0.1667, 0.6667, 0.1252], ["N", 0.3333, 1.0, 0.1252], ["N", 0.1667, 0.1667, 0.1252], ["N", 0.3333, 0.5, 0.1252], ["N", 0.5, 0.8333, 0.1252], ["N", 0.5, 0.3333, 0.1252], ["N", 0.6667, 0.6667, 0.1252], ["N", 0.8333, 1.0, 0.1252], ["N", 0.6667, 0.1667, 0.1252], ["N", 0.8333, 0.5, 0.1252], ["N", 0.0, 0.8333, 0.1252], ["N", 1.0, 0.3333, 0.1252], ["Ga", 0.1667, 0.6667, 0.1672], ["Ga", 0.3333, 1.0, 0.1672], ["Ga", 0.1667, 0.1667, 0.1672], ["Ga", 0.3333, 0.5, 0.1672], ["Ga", 0.5, 0.8333, 0.1672], ["Ga", 0.5, 0.3333, 0.1672], ["Ga", 0.6667, 0.6667, 0.1672], ["Ga", 0.8333, 1.0, 0.1672], ["Ga", 0.6667, 0.1667, 0.1672], ["Ga", 0.8333, 0.5, 0.1672], ["Ga", 0.0, 0.8333, 0.1672], ["Ga", 1.0, 0.3333, 0.1672], ["N", 0.0, 0.5, 0.181], ["N", 0.1667, 0.8333, 0.181], ["N", 0.0, 0.0, 0.181], ["N", 0.1667, 0.3333, 0.181], ["N", 0.3333, 0.6667, 0.181], ["N", 0.3333, 0.1667, 0.181], ["N", 0.5, 0.5, 0.181], ["N", 0.6667, 0.8333, 0.181], ["N", 0.5, 0.0, 0.181], ["N", 0.6667, 0.3333, 0.181], ["N", 0.8333, 0.6667, 0.181], ["N", 0.8333, 0.1667, 0.181], ["Ga", 0.0, 0.5, 0.223], ["Ga", 0.1667, 0.8333, 0.223], ["Ga", 0.0, 0.0, 0.223], ["Ga", 0.1667, 0.3333, 0.223], ["Ga", 0.3333, 0.6667, 0.223], ["Ga", 0.3333, 0.1667, 0.223], ["Ga", 0.5, 0.5, 0.223], ["Ga", 0.6667, 0.8333, 0.223], ["Ga", 0.5, 0.0, 0.223], ["Ga", 0.6667, 0.3333, 0.223], ["Ga", 0.8333, 0.6667, 0.223], ["Ga", 0.8333, 0.1667, 0.223], ["N", 0.1667, 0.6667, 0.2367], ["N", 0.3333, 1.0, 0.2367], ["N", 0.1667, 0.1667, 0.2367], ["N", 0.3333, 0.5, 0.2367], ["N", 0.5, 0.8333, 0.2367], ["N", 0.5, 0.3333, 0.2367], ["N", 0.6667, 0.6667, 0.2367], ["N", 0.8333, 1.0, 0.2367], ["N", 0.6667, 0.1667, 0.2367], ["N", 0.8333, 0.5, 0.2367], ["N", 0.0, 0.8333, 0.2367], ["N", 1.0, 0.3333, 0.2367], ["H", 0.3333, 1.0, 0.2586], ["H", 0.1667, 0.1667, 0.2586], ["H", 0.3333, 0.5, 0.2586], ["H", 0.5, 0.8333, 0.2586], ["H", 0.6667, 0.6667, 0.2586], ["H", 0.6667, 0.1667, 0.2586], ["H", 0.8333, 0.5, 0.2586], ["H", 0.0, 0.8333, 0.2586], ["H", 1.0, 0.3333, 0.2586], ["O", 0.0447, 0.5402, 0.8595], ["Al", 0.142, 0.6682, 0.6537], ["O", 0.5065, 0.1601, 0.6919], ["Al", 0.4332, 0.8089, 0.7992], ["O", 0.8269, 0.2895, 0.7604], ["O", 0.629, 0.5107, 0.6879], ["O", 0.4485, 0.039, 0.8449], ["O", 0.6198, 0.4242, 0.8056], ["O", 0.138, 0.8658, 0.7319], ["O", 0.8221, 0.6082, 0.8543], ["O", 0.781, 0.0363, 0.7786], ["O", 0.5019, 0.5496, 0.8403], ["O", 0.0682, 0.6755, 0.6872], ["O", 0.9927, 0.4906, 0.9606], ["Al", 0.3824, 0.508, 0.812], ["O", 0.3323, 0.1816, 0.9597], ["O", 0.8579, 0.9733, 0.8312], ["La", 0.021, 0.2497, 0.685], ["O", 0.9886, 0.9805, 0.6383], ["Al", 0.913, 0.1978, 0.7659], ["O", 0.7309, 0.3239, 0.8409], ["O", 0.7476, 0.443, 0.7323], ["O", 0.1144, 0.0174, 0.7845], ["O", 0.6534, 0.311, 0.9604], ["O", 0.2424, 0.4559, 0.8374], ["La", 0.7674, 0.9063, 0.7293], ["Al", 0.3064, 0.8696, 0.8537], ["O", 0.975, 0.1473, 0.7362], ["O", 0.1301, 0.8417, 0.8588], ["La", 0.3863, 0.595, 0.7341], ["O", 0.6225, 0.9804, 0.7152], ["O", 0.0505, 0.2984, 0.7893], ["Al", 0.507, 0.3823, 0.7769], ["La", 0.4893, 0.8508, 0.6758], ["O", 0.5584, 0.9182, 0.9223], ["O", 0.5878, 0.8516, 0.8175], ["La", 0.1007, 0.5249, 0.8069], ["O", 0.2619, 0.0376, 0.9041], ["O", 0.5904, 0.2946, 0.9012], ["Al", 0.6786, 0.5505, 0.7242], ["O", 0.6756, 0.8254, 0.6426], ["O", 0.9136, 0.3669, 0.7034], ["O", 0.4841, 0.6695, 0.886], ["O", 0.3491, 0.3632, 0.7913], ["La", 0.9571, 0.7594, 0.769], ["O", 0.5047, 0.0091, 0.6404], ["La", 0.191, 0.6469, 0.9244], ["Al", 0.899, 0.4317, 0.737], ["Al", 0.1589, 0.0091, 0.8738], ["O", 0.3586, 0.1629, 0.6417], ["O", 0.0023, 0.5111, 0.6405], ["Al", 0.6434, 0.6503, 0.6628], ["O", 0.1441, 0.3491, 0.9588], ["O", 0.5364, 0.4967, 0.7477], ["O", 0.9294, 0.5793, 0.8033], ["O", 0.3599, 0.688, 0.9608], ["O", 0.5289, 0.5311, 0.9575], ["O", 0.9559, 0.2451, 0.8572], ["Al", 0.8385, 0.977, 0.6509], ["O", 0.8028, 0.6631, 0.6456], ["La", 0.8154, 0.4685, 0.6728], ["O", 0.8442, 0.1745, 0.9597], ["La", 0.0388, 0.8747, 0.9315], ["La", 0.7081, 0.7502, 0.8586], ["O", 0.506, 0.9889, 0.9685], ["La", 0.0807, 0.171, 0.8259], ["La", 0.3188, 0.0256, 0.7976], ["O", 0.2466, 0.1217, 0.8449], ["O", 0.5748, 0.708, 0.6948], ["O", 0.1826, 0.3238, 0.6455], ["O", 0.7712, 0.7666, 0.7883], ["O", 0.0548, 0.5863, 0.7476], ["La", 0.3706, 0.3393, 0.6731], ["Al", 0.0399, 0.3958, 0.878], ["O", 0.6587, 0.8248, 0.9642], ["La", 0.5874, 0.144, 0.7363], ["Al", 0.9826, 0.3339, 0.9484], ["Al", 0.9937, 0.6636, 0.8674], ["O", 0.1853, 0.1353, 0.697], ["O", 0.1553, 0.8239, 0.6403], ["Al", 0.7783, 0.4847, 0.8238], ["O", 0.3022, 0.6792, 0.644], ["O", 0.4365, 0.2067, 0.7642], ["Al", 0.509, 0.8354, 0.8895], ["O", 0.8435, 0.1351, 0.643], ["O", 0.882, 0.9818, 0.6869], ["La", 0.497, 0.289, 0.8561], ["O", 0.1824, 0.8212, 0.9583], ["O", 0.2101, 0.4702, 0.8946], ["O", 0.7514, 0.7693, 0.914], ["O", 0.3155, 0.7371, 0.7133], ["La", 0.3286, 0.354, 0.9308], ["O", 0.3407, 0.8108, 0.8854], ["O", 0.4508, 0.9414, 0.776], ["La", 0.2008, 0.1854, 0.7447], ["Al", 0.6818, 0.691, 0.9472], ["La", 0.7193, 0.1124, 0.8383], ["Al", 0.3589, 0.5084, 0.8694], ["La", 0.4631, 0.1049, 0.9315], ["O", 0.6519, 0.3084, 0.6407], ["Al", 0.7519, 0.8998, 0.8011], ["O", 0.5017, 0.5302, 0.641], ["O", 0.8193, 0.6654, 0.96], ["O", 0.2513, 0.3937, 0.7138], ["La", 0.7839, 0.4558, 0.9256], ["La", 0.8264, 0.0162, 0.9181], ["O", 0.6743, 0.9512, 0.8749], ["Al", 0.1528, 0.7205, 0.7213], ["O", 0.0043, 0.992, 0.8887], ["O", 0.8174, 0.7218, 0.7282], ["O", 0.9718, 0.0002, 0.9585], ["O", 0.9473, 0.3535, 0.9121], ["Al", 0.5067, 0.1555, 0.6548], ["O", 0.3668, 0.6293, 0.7882], ["O", 0.2858, 0.7811, 0.8207], ["Al", 0.5146, 0.8475, 0.9559], ["O", 0.381, 0.3728, 0.8848], ["O", 0.9953, 0.6637, 0.9057], ["La", 0.0761, 0.9151, 0.6789]]}, "definitions": "The barrier for holes is the channel's valence edge less the insulator's, and that for electrons is the insulator's conduction edge less the channel's. By our own rule, the glass's valence edge passes over one filled level for every 20 anions, which in oxides usually puts it 0.2 to 0.7 eV under the highest, and with nitrogen can put it further. Its conduction edge passes over up to as many empty levels that are spread over fewer than ten atoms.", "run_times": ["r²SCAN and HSE06 on the channel's crystal (4 atoms): 11 s on 16 vCPUs (Intel Xeon).", "melt, quench and vibrations of the glass with PET-MAD, 6 runs (105 atoms): 854 to 948 s each on 4 vCPUs (Intel Xeon).", "r²SCAN relaxation of the glass in the DFT code, 6 runs (105 atoms): 147 to 746 s each on 16 vCPUs (AMD EPYC, Intel Xeon).", "levels of the glass in the DFT code, once with HSE06 and twice with dielectric-dependent PBE0, 6 runs (105 atoms): 318 to 396 s each on 16 vCPUs (AMD EPYC, Intel Xeon).", "melt and quench of the insulator on the channel with PET-MAD, 10 runs (287 atoms): 740 to 1,982 s each on 16 vCPUs (AMD EPYC, Intel Xeon).", "r²SCAN relaxation of the stack in the DFT code, 10 runs (377 atoms): 359 to 1,280 s each on 16 vCPUs (AMD EPYC, Intel Xeon)."]}